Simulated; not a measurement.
{"formula": "Sc2MnAlC", "space_group": "P4/mmm", "property": "magnetic ground state among collinear orders", "method": {"name": "r²SCAN", "program": "dft", "known_error": "On metals of V to Ni other than oxides and halides in our tests, it told rightly whether a magnet has a net moment or is an antiferromagnet in 82 of 96, made strong magnets' net moments 14% too large on average, and gave moments to 13 of 22 that have no magnetic order. Its competing phases and elements may have used any of our builds. Put on one zero, their energies agreed within 0.13 meV per atom in nine of ten, but about one magnetic run in fifty ended in another state."}, "notes": ["The moments are spins alone, and a site's is that within a sphere whose radius is about 0.4 of its atom's shortest bond.", "Plain r²SCAN's moments in the antiferromagnetic metals that we tested were about right where the measured ones are large, but 1 to 2 μB too high where those are about 2 μB or less. Plain r²SCAN also gives moments, small or large, to many metals that have no magnetic order."], "caution": "Some of these results are doubtful; see the notes after them.", "structure": {"cell": {"a": 4.506, "c": 3.955}, "sites": [["Sc", "2e", 0, 0.5, 0.5], ["Mn", "1a", 0, 0, 0], ["Al", "1c", 0.5, 0.5, 0], ["C", "1b", 0, 0, 0.5]], "relaxed_in": "r²SCAN", "starting_structure": "a calculated one from the Alexandria database"}, "values": {"magnetic_order": "antiferromagnetic", "kind_of_order_is_decided_in_this_method": true, "net_moment_μB_per_formula_unit": 0.0, "site_moments_μB": {"Mn": [2.95, -2.95], "Al": [0.06, -0.06]}, "list_of_orders": [{"order": "the ground state's order (spins opposed in all of the Mn–Mn pairs at 3.96 Å and none at 4.51 Å)", "energy_meV_per_magnetic_atom": -374}, {"order": "spins opposed in all of the Mn–Mn pairs at 3.96 Å and half at 4.51 Å", "energy_meV_per_magnetic_atom": -231}, {"order": "spins opposed in all of the Mn–Mn pairs at 3.96 Å and all at 4.51 Å", "energy_meV_per_magnetic_atom": -196}, {"order": "parallel spins", "energy_meV_per_magnetic_atom": 0}]}, "ground_state": {"method": "r²SCAN", "program": "dft", "energy_above_hull_meV_per_atom": 4}, "notes_on_the_results": {"notes": ["By their coarse meshes of k-points, the list's energies can be several meV off.", "Spins are opposed in all of the Mn–Mn pairs at 3.96 Å and in none at 4.51 Å. The spins form alternating (001) layers, 4.0 Å apart.", "This is the lowest state found from 20 collinear starts. The list's distances and energies, per Mn, are from rougher runs with fewer k-points, on one structure close to the final one. With the two compared states relaxed and with the full k-points, this state lies 323 meV per Mn below parallel spins. The list leaves out further states, from +9.4 up."]}}